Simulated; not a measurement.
{"formula": "Rb2TiW3O12", "space_group": "C2", "property": "Bader charges", "method": {"name": "r²SCAN, with Bader's analysis of the density", "program": "our DFT code", "known_error": "In our tests on over 100 crystals, our DFT code's and VASP's mean charges of an element differed by 0.01 e in the median, and by about 0.3 e at most, in perchlorates, where our DFT code's match a calculation with all the electrons."}, "notes": ["A Bader charge is not an oxidation state: in a salt it's usually smaller, and in an alloy it also counts how the atoms share the space.", "Our own script averages the atoms' charges, and gives any maximum of the density on a bond between two like atoms of a non-metal or metalloid to those atoms.", "The values leave out spin–orbit coupling.", "The remaining notes are on the crystal's structure and ground state.", "In a wide-gap oxide of Ti, V, Nb, Ta, Mo or W, the gap in r²SCAN is typically 0 to 15% below the measured edge of absorption, by our tests."], "values": {"mean_charges_e": {"Rb": 0.92, "Ti": 2.4, "W": 3.13, "O": -1.14}, "mean_basin_volumes_Å3": {"Rb": 29.0, "Ti": 6.8, "W": 8.9, "O": 14.8}}, "structure": {"cell": {"a": 12.264, "b": 7.412, "c": 7.173, "beta": 123.64}, "sites": [["Rb", "4c", 0.136, 0, 0.377], ["Ti", "2a", 0, 0.571, 0], ["W", "2b", 0, 0.5191, 0.5], ["W", "4c", 0.2494, 0.2737, 0.0203], ["O", "4c", 0.0594, 0.5628, 0.3144], ["O", "4c", 0.1267, 0.361, 0.6862], ["O", "4c", 0.1306, 0.732, 0.6847], ["O", "4c", 0.1266, 0.3779, 0.0569], ["O", "4c", 0.1283, 0.7478, 0.0595], ["O", "4c", 0.1822, 0.0505, 0.9402]], "relaxed_in": "r²SCAN", "starting_structure": "a calculated one from the Materials Project"}, "ground_state": {"method": "r²SCAN", "program": "our DFT code", "energy_above_hull_meV_per_atom": 0, "magnetic_order": "none"}, "run_times": {"this_property": ["Our DFT code, r²SCAN single point with Bader charges (18 atoms, 144 k-points): 23 s on 16 vCPUs (Intel Xeon)."]}}